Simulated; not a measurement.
{"formula": "Fe7C3", "space_group": "Pnma", "property": "relaxed structure and ground state", "method": {"name": "MS2", "program": "VASP 6.6.1", "in_general": "The crystal is relaxed with density functional theory in VASP, a plane-wave PAW code, using MS2, a meta-GGA functional, with spin. DFT starts from a learned potential's guess (PET-MAD or PET-OMat) where that lies near the starting structure, and from the starting structure too where the guess goes far. A few collinear magnetic orders are tried wherever a moment survives, and the relaxation keeps the starting symmetry unless such an order lowers it. All this is at 0 K, for perfectly ordered crystals, without zero-point energy, spin–orbit coupling, a Hubbard U or long-range dispersion forces. VASP gives the energies, forces and stresses, and our own optimiser moves the atoms and the cell, with the stress corrected for the finite cutoff. In our tests, runs on one structure settled in states up to 0.17 eV per atom apart, and volumes were up to 8% too small.", "caveats": ["In our tests on magnetic metals, MS2's runs in VASP on one structure settled in states up to 0.17 eV per atom apart."]}, "structure": {"cell": {"a": 4.49, "b": 6.817, "c": 11.685}, "sites": [["Fe", "4c", 0.0789, 0.25, 0.1271], ["Fe", "4c", 0.2523, 0.25, 0.9154], ["Fe", "4c", 0.2565, 0.25, 0.7033], ["Fe", "8d", 0.0723, 0.0655, 0.3097], ["Fe", "8d", 0.2507, 0.5656, 0.0187], ["C", "4c", 0.4708, 0.25, 0.0636], ["C", "8d", 0.0316, 0.0262, 0.8474]], "relaxed_in": "MS2", "starting_structure": "a calculated one from the Materials Project", "before_relaxation": {"space_group": "Pnma", "cell": {"a": 4.517, "b": 6.857, "c": 11.762}, "sites": [["Fe", "4c", 0.077, 0.25, 0.1279], ["Fe", "4c", 0.2754, 0.25, 0.9123], ["Fe", "4c", 0.3022, 0.25, 0.6994], ["Fe", "8d", 0.058, 0.0637, 0.309], ["Fe", "8d", 0.2476, 0.5663, 0.0162], ["C", "4c", 0.4674, 0.25, 0.0613], ["C", "8d", 0.0436, 0.0261, 0.8521]]}}, "values": {"volume_Å3_per_atom": 8.94, "density_g_per_cm3": 7.93, "formation_energy_eV_per_atom": 0.176, "band_gap_eV": 0.0, "magnetic_order": "ferromagnetic", "net_spin_moment_μB_per_formula_unit": 13.6, "largest_atomic_spin_moment_μB": 2.24}, "notes_on_the_results": {"notes": ["Relaxed Fe₇C₃: space group Pnma, 40 atoms in the primitive cell, 8.94 Å³ per atom, 7.93 g/cm³", "Neighbours: Fe1 has 3 C (1 at 1.91 and 2 at 1.97 Å) and 11 Fe at 2.48 to 2.70 Å. Fe2 has 3 C at 1.99 Å and 12 Fe at 2.47 to 2.70 Å. Fe3 has 4 C (2 at 2.05 and 2 at 2.49 Å, the nearest two 96° apart) and 11 Fe at 2.48 to 2.66 Å. Fe4 has 3 C (1 at 1.94, 1 at 1.99 and 1 at 2.00 Å) and 11 Fe at 2.48 to 2.70 Å. Fe5 has 4 C (2 at 2.02 to 2.03 and 2 at 2.32 to 2.43 Å, the nearest two 147° apart) and 11 Fe at 2.45 to 2.70 Å. C1 and C2 have 8 Fe (6 at 1.91 to 2.05 and 2 at 2.32 to 2.49 Å).", "Formation energy: 0.176 eV per atom, from ferromagnetic bcc Fe (space group Im-3m) and graphite (space group P6_3/mmc).", "Magnetism: undecided, since a search that included doubled cells couldn't be completed, and an order in one may lie lower. The results here are for the lowest order that was found without doubling the cell, which is ferromagnetic, with a net moment of 13.60 μB per formula unit (μ₀M = 1.773 T). The moments within atomic spheres, whose radii are about 0.4 of each atom's shortest bond and so grow with it, are Fe1 1.48, Fe2 2.05, Fe3 2.24, Fe4 1.68, Fe5 2.09, C1 −0.08, C2 −0.10 μB.", "This is the lowest state found from 23 collinear starts (12 more did not converge). On the structure relaxed from parallel spins, rougher runs with fewer k-points give the states these energies in meV per Fe, by the share of pairs that are opposed: parallel, 0; all of Fe5–Fe5 at 2.46 Å, none of Fe2–Fe5 at 2.47 Å, none of Fe1–Fe4 at 2.48 Å and none of Fe4–Fe5 at 2.57 Å, +36; none of Fe5–Fe5 at 2.46 Å, none of Fe2–Fe5 at 2.47 Å, all of Fe1–Fe4 at 2.48 Å and none of Fe4–Fe5 at 2.57 Å, +41. With each relaxed and with the full k-points, the best other state (all of Fe5–Fe5 at 2.46 Å, all of Fe2–Fe5 at 2.47 Å, none of Fe1–Fe4 at 2.48 Å and all of Fe4–Fe5 at 2.57 Å) lies 28 meV per Fe higher. The list leaves out further states, from +47 up.", "Band gap (MS2): none, so it is a metal. The density of states at the Fermi level, averaged over about 0.1 eV, is 0.50 per eV per atom. Its spin polarisation is 21%, in favour of the minority spin."]}, "run_times": {"this_calculation": ["The learned potential PET-OMat, first guess at the structure, which DFT may not use (40 atoms): 9 s on 4 vCPUs (AMD EPYC).", "VASP, MS2 single point, 28 runs (40 atoms): from 18 min (12 k-points, spin-polarised, light settings) to 6.0 h (72 k-points, spin-polarised, light settings) on 16 vCPUs, summing to 61 h.", "The learned potential PET-OMat, finite-difference Hessian to precondition DFT's relaxation, 5 runs (40 atoms): 18 to 19 s each on 4 vCPUs, summing to 94 s.", "VASP, MS2 relaxation, 3 runs (40 atoms, 60 k-points, spin-polarised): from 2.5 h (5 steps) to 7.0 h (6 steps) on 32 vCPUs, summing to 16 h.", "VASP, MS2 single point, unfinished, 12 runs (spin-polarised): from 6.0 h (40 atoms, 72 k-points, light settings) to 6.0 h (40 atoms, 140 k-points) on 16 vCPUs, summing to 72 h.", "VASP, MS2 single point, unfinished (80 atoms, 40 k-points, spin-polarised, light settings): 10 h on 32 vCPUs (Intel Xeon).", "VASP, MS2 relaxation, unfinished, 2 runs (40 atoms, 60 k-points, spin-polarised): 10 h each on 32 vCPUs (AMD EPYC).", "VASP, MS2 single point with band energies (40 atoms, 140 k-points, bands at 90 k-points, spin-polarised): 2.5 h on 32 vCPUs (Intel Xeon).", "Together these used 3682 vCPU-hours."]}}